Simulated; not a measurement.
{"formula": "Tl4Sb2S5", "space_group": "Cm", "property": "Bader charges", "method": {"name": "r²SCAN+rVV10, with Bader's analysis of the density", "program": "our DFT code", "known_error": "In our tests on over 100 crystals, our DFT code's and VASP's mean charges of an element differed by 0.01 e in the median, and by about 0.3 e at most, in perchlorates, where our DFT code's match a calculation with all the electrons."}, "notes": ["Sites are numbered by element in the order of the structure's list, and are given only where an element's atoms differ by 0.05 e or more.", "A Bader charge is not an oxidation state: in a salt it's usually smaller, and in an alloy it also counts how the atoms share the space.", "Our own script averages the atoms' charges, and gives any maximum of the density on a bond between two like atoms of a non-metal or metalloid to those atoms.", "The values leave out spin–orbit coupling.", "The remaining notes are on the crystal's structure and ground state.", "Without spin–orbit coupling, a narrow gap in r²SCAN+rVV10 of a compound of Sb, Te, Hg or Tl can be too wide as well as too narrow."], "values": {"mean_charges_e": {"Tl": 0.58, "Sb": 1.14, "S": -0.92}, "charges_of_unlike_sites_e": {"S1": -0.86, "S2": -0.95, "S3": -0.93}, "mean_basin_volumes_Å3": {"Tl": 28.9, "Sb": 25.2, "S": 28.9}}, "structure": {"cell": {"a": 9.893, "b": 7.46, "c": 8.921, "beta": 109.28}, "sites": [["Tl", "2a", 0, 0, 0], ["Tl", "2a", 0.0071, 0, 0.5658], ["Tl", "2a", 0.2616, 0, 0.387], ["Tl", "2a", 0.5873, 0, 0.6754], ["Sb", "2a", 0.3466, 0, 0.9195], ["Sb", "2a", 0.6254, 0, 0.3034], ["S", "2a", 0.6152, 0, 0.0216], ["S", "4b", 0.3256, 0.2436, 0.732], ["S", "4b", 0.4602, 0.2464, 0.2764]], "relaxed_in": "r²SCAN+rVV10", "starting_structure": "a calculated one from the Alexandria database"}, "ground_state": {"method": "r²SCAN+rVV10", "program": "our DFT code", "energy_above_hull_meV_per_atom": 43, "magnetic_order": "none"}, "run_times": {"this_property": ["Our DFT code, r²SCAN+rVV10 single point with Bader charges (11 atoms, 147 k-points): 20 s on 16 vCPUs (Intel Xeon)."]}}